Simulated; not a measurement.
{"material": "YB₁₂ on 6H-SiC(000-1)", "family": "contacts to silicon carbide", "design": {"semiconductor": "6H-SiC", "face": "(000-1)", "contact": "YB12"}, "name": "YB₁₂ on 6H-SiC(000-1)", "semiconductor": "6H-SiC", "semiconductor_face": "(000-1)", "contact": "YB12", "contact_structure": "relaxed from COD 2310102", "contact_space_group": "Fm-3m", "spin": "none, so any magnetic order is left out", "terminating_element": null, "segregated_element": null, "method": "Periodic cells of alternating semiconductor and contact, each with two interfaces and its own orientation of the contact, which takes the strain. The learned potential PET-MAD chose each cell's endings and arrangement. Our DFT code then relaxed all but the semiconductor's middle in r²SCAN (PAW, 480 eV). A barrier joins r²SCAN's Fermi level to the bulk's HSE06 band edges through the electrostatic potential in that middle, with spin–orbit coupling in the valence edge. It is the named face's, and the interface energy is the mean of that face's and the opposite one's. The interface energy is against the bulk semiconductor and the strained contact, whose strain energy is the learned potential's, at the chemical potentials given, which are in the middle of any range that is left free, and against the pure element for any added atoms. That with no reservoir has each cell at the potentials that favour it least, of those that the two crystals allow. A relaxation has settled once its forces are under 0.12 eV/Å and the next step promises under 0.03 eV, or once they are under 0.35 eV/Å and two steps have gained under 0.03 eV.", "check_against_measurements": {"summary": "This method failed its comparison with measurements on such contacts. Against 8 published barriers of cleanly laid or reacted contacts on bare 6H-SiC, it was 0.39 eV off (root mean square), and 0.18 eV too high on average. Seven more, on oxygen-covered 3C-SiC, were 0.71 eV too low. Over all 15, the difference between two contacts was 0.51 eV off, which is worse than the 0.41 eV of predicting none, and had the right sign in only 12 of 23 pairs that differ by 0.2 eV or more. Most compounds, and interface energies, are unchecked. The calculated gaps are 0.11 to 0.14 eV under the measured ones in Hara's thesis (Kyoto University). So these values are this method's, and aren't known to be a real contact's.", "properties": {}}, "notes": ["with one cell, the barrier is that of the arrangement found, and another search could give a different one", "on this polar face the barrier is rough, as the potential's slope in the semiconductor's middle is followed in a straight line to the face", "every interface is clean and at 0 K; the search lets the outer 3 to 4 Å of each crystal mix, which for a reactive metal can take up most or all of the contact, as that may be only 11 Å thick", "the search is short and can miss the lowest arrangement, and the barriers have no image lowering or band bending", "the k-mesh is shifted to leave out the zone's centre, so states at a band's very edge aren't sampled; a negative barrier means that the Fermi level lies in the band, and its size is rough", "VASP supplied the band edges' small steps from the k-mesh to the true extrema, and the spin–orbit shift", "the search could add or remove outer atoms, so the element that meets the contact needn't be the one that usually ends this face"], "electron_barrier_eV": 1.38, "hole_barrier_eV": 1.53, "hse06_band_gap_eV": 2.91, "interface_energy_J_per_m2": 1.53, "interface_energy_with_no_reservoir_J_per_m2": 1.81, "values_are": "means over the cells", "cells_without_a_result": 0, "barrier_standard_error_eV": 0.27, "barrier_standard_error_is": "from the 0.27 eV by which such a contact's cells usually scatter", "chemical_potentials_against_the_elements_eV": {"Si": -0.36, "C": -0.36, "Y": -1.74, "B": -0.14}, "cells": [{"contact_face": "(111)", "contact_strains_percent": [0.6, 0.6], "area_angstrom2": 24.6, "formula": "C27B42Si27Y4", "electron_barrier_eV": 1.38, "hole_barrier_eV": 1.53, "interface_energy_J_per_m2": 1.53, "rough_electron_barrier_at_the_opposite_face_eV": 2.22, "k_mesh": [6, 6, 1], "largest_force_eV_per_angstrom": 0.066, "relaxation_settled": true, "thickest_mixed_layer_angstrom": 0.0, "contact_atoms": 46, "contact_atoms_over_3.6_angstrom_from_the_semiconductors": 32, "structure_from_the_learned_potential": {"lattice_angstrom": [[4.615, 2.664, 0.0], [-4.615, 2.664, 0.0], [-0.004, -1.793, 38.485]], "species": ["B", "B", "B", "B", "B", "B", "B", "B", "B", "Y", "B", "B", "B", "Si", "Si", "Si", "C", "C", "C", "Si", "Si", "Si", "C", "C", "C", "Si", "Si", "Si", "C", "C", "C", "Si", "Si", "Si", "C", "C", "C", "Si", "Si", "Si", "C", "C", "C", "Si", "Si", "Si", "C", "C", "C", "Si", "Si", "Si", "C", "C", "C", "Si", "Si", "Si", "C", "C", "C", "Si", "Si", "Si", "C", "C", "C", "B", "B", "B", "Y", "B", "B", "B", "B", "B", "B", "B", "B", "B", "B", "B", "B", "Y", "B", "B", "B", "B", "B", "B", "B", "B", "B", "B", "B", "B", "Y", "B", "B", "B"], "cartesian_positions_angstrom": [[3.029, 1.81, -15.182], [0.001, 1.716, -15.175], [-3.014, 1.804, -15.168], [1.524, 2.681, -15.138], [-0.001, 5.309, -15.137], [-1.509, 2.668, -15.126], [0.395, 2.598, -13.701], [-1.028, 3.698, -13.699], [0.634, 4.385, -13.696], [-1.534, 0.892, -12.956], [-2.081, 3.763, -12.35], [0.864, 1.653, -12.351], [-3.395, 2.59, -12.346], [-1.586, 4.345, -10.423], [0.111, 1.786, -10.421], [-3.137, 1.87, -10.422], [3.077, 3.556, -9.934], [0.0, 3.555, -9.765], [-3.076, 3.555, -9.616], [3.078, 3.556, -7.95], [0.001, 3.556, -7.886], [-3.075, 3.556, -7.81], [1.55, 2.688, -7.246], [4.593, 2.667, -7.245], [-1.525, 2.648, -7.245], [-1.53, 2.655, -5.356], [-0.011, 0.001, -5.357], [1.546, 2.676, -5.357], [1.539, 0.889, -4.728], [-1.538, 0.889, -4.708], [0.001, 3.553, -4.718], [1.538, 0.888, -2.831], [-1.538, 0.888, -2.831], [0.0, 3.553, -2.831], [0.0, 1.776, -2.204], [1.538, 4.441, -2.204], [-1.538, 4.441, -2.204], [0.0, 1.776, -0.317], [1.538, 4.441, -0.317], [-1.538, 4.441, -0.317], [-1.538, 2.664, 0.307], [0.0, 0.0, 0.307], [1.538, 2.664, 0.307], [-1.538, 2.664, 2.2], [0.0, 0.0, 2.2], [1.538, 2.664, 2.2], [0.0, 1.776, 2.831], [1.538, 4.441, 2.831], [-1.538, 4.441, 2.831], [0.0, 1.773, 4.718], [1.539, 4.438, 4.72], [-1.537, 4.438, 4.72], [1.538, 0.886, 5.347], [-1.537, 0.886, 5.348], [0.0, 3.548, 5.348], [-0.001, 3.545, 7.237], [1.535, 0.886, 7.237], [-1.537, 0.886, 7.238], [0.001, 5.314, 7.863], [-1.55, 2.664, 7.863], [1.545, 2.666, 7.863], [0.015, 5.306, 9.759], [1.546, 2.681, 9.761], [-1.562, 2.656, 9.761], [1.513, 0.906, 10.406], [-1.506, 0.893, 10.405], [-0.007, 3.515, 10.406], [0.744, 1.054, 11.869], [-1.0, 1.484, 11.868], [0.244, 2.778, 11.869], [-1.54, 4.433, 12.549], [-3.478, 2.744, 13.236], [-2.035, 1.629, 13.239], [0.89, 3.602, 13.241], [0.012, 5.304, 14.666], [1.541, 2.674, 14.673], [-1.557, 2.647, 14.679], [3.124, 3.506, 14.716], [1.542, 0.94, 14.72], [-0.055, 3.516, 14.725], [2.073, 3.548, 16.155], [0.502, 4.417, 16.157], [-2.578, 2.678, 16.163], [0.001, 1.765, 16.848], [2.561, 2.669, 17.547], [-0.502, 4.435, 17.553], [-2.06, 3.537, 17.558], [1.514, 2.657, 18.998], [0.015, 3.523, 19.004], [3.076, 3.555, 19.012], [-1.538, 2.621, 19.009], [-4.589, 2.657, 19.02], [-3.09, 3.521, 19.025], [-1.034, 3.527, 20.463], [2.041, 1.788, 20.468], [3.607, 2.658, 20.474], [1.54, 4.428, 21.177], [-0.545, 2.65, 21.859], [1.036, 1.803, 21.865], [-0.49, 0.855, 21.868]]}, "structure_relaxed_in_r2scan": {"lattice_angstrom": [[4.615, 2.664, 0.0], [-4.615, 2.664, 0.0], [-0.019, -1.8, 38.504]], "species": ["B", "B", "B", "B", "B", "B", "B", "B", "B", "Y", "B", "B", "B", "Si", "Si", "Si", "C", "C", "C", "Si", "Si", "Si", "C", "C", "C", "Si", "Si", "Si", "C", "C", "C", "Si", "Si", "Si", "C", "C", "C", "Si", "Si", "Si", "C", "C", "C", "Si", "Si", "Si", "C", "C", "C", "Si", "Si", "Si", "C", "C", "C", "Si", "Si", "Si", "C", "C", "C", "Si", "Si", "Si", "C", "C", "C", "B", "B", "B", "Y", "B", "B", "B", "B", "B", "B", "B", "B", "B", "B", "B", "B", "Y", "B", "B", "B", "B", "B", "B", "B", "B", "B", "B", "B", "B", "Y", "B", "B", "B"], "cartesian_positions_angstrom": [[3.051, 1.81, -15.19], [0.002, 1.732, -15.17], [-3.02, 1.794, -15.171], [1.543, 2.677, -15.155], [0.002, 5.321, -15.14], [-1.513, 2.664, -15.145], [0.446, 2.611, -13.702], [-1.028, 3.67, -13.707], [0.618, 4.413, -13.696], [-1.533, 0.892, -12.955], [-2.065, 3.756, -12.36], [0.871, 1.663, -12.355], [-3.388, 2.582, -12.342], [-1.581, 4.341, -10.408], [0.1, 1.792, -10.406], [-3.148, 1.858, -10.408], [3.074, 3.552, -9.916], [-0.004, 3.552, -9.748], [-3.08, 3.552, -9.624], [3.074, 3.553, -7.932], [-0.003, 3.552, -7.871], [-3.079, 3.553, -7.812], [1.545, 2.68, -7.24], [4.595, 2.664, -7.241], [-1.532, 2.649, -7.24], [-1.534, 2.655, -5.352], [-0.012, 0.0, -5.353], [1.543, 2.674, -5.352], [1.537, 0.888, -4.723], [-1.54, 0.888, -4.705], [-0.001, 3.553, -4.714], [1.538, 0.888, -2.831], [-1.538, 0.888, -2.831], [0.0, 3.553, -2.831], [0.0, 1.776, -2.204], [1.538, 4.441, -2.204], [-1.538, 4.441, -2.204], [0.0, 1.776, -0.317], [1.538, 4.441, -0.317], [-1.538, 4.441, -0.317], [-1.538, 2.664, 0.307], [0.0, 0.0, 0.307], [1.538, 2.664, 0.307], [-1.538, 2.664, 2.2], [0.0, 0.0, 2.2], [1.538, 2.664, 2.2], [0.0, 1.776, 2.831], [1.538, 4.441, 2.831], [-1.538, 4.441, 2.831], [0.001, 1.776, 4.714], [1.54, 4.44, 4.717], [-1.537, 4.44, 4.717], [1.538, 0.889, 5.346], [-1.535, 0.888, 5.346], [0.001, 3.55, 5.347], [0.003, 3.55, 7.232], [1.539, 0.888, 7.231], [-1.535, 0.89, 7.231], [0.003, 5.319, 7.86], [-1.545, 2.668, 7.859], [1.55, 2.669, 7.859], [0.021, 5.312, 9.752], [1.546, 2.689, 9.752], [-1.557, 2.655, 9.753], [1.517, 0.911, 10.409], [-1.505, 0.898, 10.405], [-0.004, 3.52, 10.4], [0.75, 1.037, 11.881], [-1.011, 1.496, 11.884], [0.238, 2.782, 11.875], [-1.532, 4.439, 12.532], [-3.506, 2.723, 13.23], [-2.034, 1.648, 13.236], [0.923, 3.575, 13.226], [0.005, 5.313, 14.678], [1.547, 2.664, 14.668], [-1.549, 2.658, 14.675], [3.118, 3.511, 14.716], [1.546, 0.93, 14.703], [-0.047, 3.522, 14.705], [2.062, 3.536, 16.156], [0.506, 4.42, 16.155], [-2.569, 2.666, 16.154], [-0.005, 1.764, 16.836], [2.555, 2.661, 17.554], [-0.502, 4.431, 17.552], [-2.057, 3.527, 17.555], [1.513, 2.659, 19.014], [0.012, 3.526, 19.007], [3.07, 3.559, 19.016], [-1.545, 2.624, 19.018], [-4.6, 2.659, 19.015], [-3.099, 3.527, 19.016], [-1.026, 3.527, 20.472], [2.034, 1.767, 20.471], [3.594, 2.658, 20.476], [1.537, 4.425, 21.202], [-0.532, 2.652, 21.87], [1.026, 1.777, 21.871], [-0.51, 0.858, 21.875]]}}], "notes_on_the_results": {"notes": ["the search could add or remove atoms at the chemical potentials given, as if from a reservoir, and the interface energy includes what that gained; had the two crystals been their only source, with pure elements left over, the same cells would give 1.81 J/m², or less if those elements reacted in turn"]}, "run_times": ["structure search with the learned potential PET-MAD (100 atoms): 564 s on 16 vCPUs (Intel Xeon).", "r²SCAN relaxation in our DFT code (100 atoms): 243 s on 16 vCPUs (Intel Xeon).", "r²SCAN single point in our DFT code (100 atoms): 383 s on 16 vCPUs (Intel Xeon)."]}